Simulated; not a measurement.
{"formula": "BaMgTaN3", "space_group": "Cmcm", "property": "dielectric response", "method": {"name": "r²SCAN perturbation theory, at 0 K", "program": "dft"}, "notes": ["The indices and the reflectance, at normal incidence, hold well below the gap and above the vibrations, and the polarisability is by Clausius and Mossotti's relation. A single permittivity is a mean over directions, and the single index and the reflectance follow from the mean electronic permittivity. The principal indices are listed lowest first, and the birefringence is their spread.", "Tensors have x along a and y in the plane of a and b, and a Born tensor is that of the atom at its site's listed position, with a row for each direction of the field. An element's sites are numbered in the structure's order.", "The listed frequencies are harmonic, at Γ and transverse, with each degenerate set given once. Stability away from Γ wasn't calculated.", "The values leave out spin–orbit coupling.", "The remaining notes are on the crystal's structure and ground state.", "The gap in r²SCAN is typically 20 to 30% too narrow, by our tests."], "caution": "Some of these results are doubtful; see the notes after them.", "values": {"static_permittivity": 25.4, "electronic_permittivity": 6.45, "ionic_permittivity": 18.9, "refractive_index": 2.54, "principal_refractive_indices": [2.453, 2.466, 2.691], "birefringence": 0.238, "reflectance_below_the_gap": 0.189, "electronic_polarisability_Å3_per_formula_unit": 13.5, "static_permittivity_tensor": [[19.6, 0, 0], [0, 16.9, 0], [0, 0, 39.5]], "electronic_permittivity_tensor": [[6.02, 0, 0], [0, 6.08, 0], [0, 0, 7.24]], "born_charges_e": [{"site": "Ba", "mean": 2.8, "tensor": [[2.88, 0, 0], [0, 2.68, 0], [0, 0, 2.85]]}, {"site": "Mg", "mean": 2.4, "tensor": [[2.93, 0, 0], [0, 2.25, 0], [0, 0, 2.02]]}, {"site": "Ta", "mean": 4.53, "tensor": [[3.53, 0, 0], [0, 3.02, 0], [0, 0, 7.05]]}, {"site": "N1", "mean": -3.01, "tensor": [[-2.39, 0, 0], [0, -4.25, 0], [0, 0, -2.38]]}, {"site": "N2", "mean": -3.36, "tensor": [[-3.47, 0, 0], [0, -1.84, -0.55], [0, -1.21, -4.77]]}], "infrared_active_frequencies_cm-1": [103, 110, 111, 203, 246, 311, 325, 337, 339, 366, 434, 468, 718, 808], "permittivity_that_each_adds": [1.01, 1.65, 2.52, 4.82, 0.77, 0.35, 0.11, 0.18, 1.16, 3.98, 0.54, 1.37, 0.33, 0.13], "other_optical_frequencies_cm-1": [39, 90, 106, 136, 163, 195, 209, 210, 295, 299, 336, 377, 379, 451, 492, 626, 647, 689, 817], "highest_polar_longitudinal_frequency_cm-1": 858}, "structure": {"cell": {"a": 5.757, "b": 10.706, "c": 5.713}, "sites": [["Ba", "4c", 0, 0.24, 0.25], ["Mg", "4c", 0, 0.935, 0.25], ["Ta", "4c", 0, 0.5577, 0.25], ["N", "4c", 0, 0.7347, 0.25], ["N", "8e", 0.2613, 0, 0]], "relaxed_in": "r²SCAN", "starting_structure": "a calculated one from the Alexandria database"}, "ground_state": {"method": "r²SCAN", "program": "dft", "energy_above_hull_meV_per_atom": 1, "magnetic_order": "none"}, "notes_on_the_results": {"notes": ["The k-mesh may be coarse for the vibrations. It wasn't refined further, since a small error in their forces would change the static permittivity by under 4%.", "Of the 18.9 that the ions add to the mean permittivity, 4.82 comes from the vibration at 203 cm⁻¹ (kinetic energy 47% Mg, 37% N and 15% Ta), 3.98 from that at 366 cm⁻¹ (69% N and 28% Mg) and 2.52 from that at 111 cm⁻¹ (63% Ba, 26% Ta and 11% N). The lowest vibration that adds 0.1 or more is at 103 cm⁻¹ (63% Ba and 33% Ta), and adds 1.01. The polar vibrations' mean frequency, weighted by what each adds and taken over inverse squares, is 174 cm⁻¹.", "The lowest optical vibration's kinetic energy is 50% Ba, 30% N and 17% Ta, and the highest one's 97% N.", "The structure's symmetry forbids piezoelectricity."], "on_the_method": {"known_error": "In our tests against measurements, in r²SCAN, electronic permittivities over 5, in transition metals' compounds, were typically 16% too high (12 crystals), and static ones from 20 to 40 were 16% off (20, mostly measured at room temperature)."}}, "run_times": {"this_property": ["r²SCAN DFPT Γ-point phonons, permittivity and Born charges with their ground state (12 atoms, 96 k-points, further k-points of its own for the field's response): 47 s on 16 vCPUs (AMD EPYC)."]}}